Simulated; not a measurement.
{"material": "amorphous Si₇₇Mg₂₃ oxide", "nominal_atomic_percent": {"Mg": 8.3, "O": 63.9, "Si": 27.8}, "how_its_cells_were_made": "The learned potential PET-MAD-S 1.6 cooled 6 melts of about 101 atoms (starting temperature 3800 to 4500 K) at 83 to 99 K/ps, with its pressure corrected to DFT's, to 45% of their starting temperature, and then to 300 K in a few ps. VASP, in r²SCAN+rVV10 without spin, then relaxed each glass's atoms and volume at 0 K. Springs kept the hot anions from pairing. So fast a quench leaves more disorder than a real glass has, and the composition may really crystallise or unmix.", "cell": "Number 5 of 6. One cell's values scatter about the glass's.", "atoms_in_the_cell": {"Mg": 9, "O": 65, "Si": 28}, "structure": {"method": "A learned potential's quench, last relaxed in r²SCAN+rVV10 by our DFT code.", "cubic_cell_side_angstrom": 11.145, "positions_angstrom": {"Mg": [[3.57, 6.62, 4.91], [7.58, 6.87, 6.99], [6.55, 3.69, 7.95], [10.96, 6.4, 10.74], [5.75, 0.67, 6.05], [5.07, 8.85, 7.15], [8.02, 0.42, 8.82], [9.44, 9.18, 9.33], [7.42, 5.87, 0.31]], "O": [[6.88, 4.59, 9.94], [10.36, 5.06, 7.38], [3.33, 10.97, 3.77], [5.94, 2.52, 0.12], [1.18, 10.1, 10.03], [8.62, 9.84, 5.01], [0.97, 1.66, 5.74], [9.43, 10.33, 7.75], [3.98, 4.48, 5.55], [3.5, 6.94, 9.5], [9.67, 3.83, 5.15], [0.74, 5.37, 9.47], [0.35, 10.25, 5.62], [4.67, 8.65, 4.16], [9.88, 8.11, 3.63], [10.91, 5.73, 3.9], [11.12, 3.6, 0.75], [9.33, 3.98, 2.57], [5.62, 6.38, 4.18], [5.9, 0.32, 4.16], [7.14, 5.49, 2.13], [8.81, 9.9, 2.14], [1.7, 7.79, 0.19], [2.97, 2.58, 7.18], [8.14, 7.89, 8.61], [7.31, 0.12, 6.95], [7.75, 4.85, 6.96], [5.93, 6.76, 8.42], [4.34, 10.35, 6.2], [1.52, 9.06, 7.62], [7.38, 2.22, 9.08], [2.66, 6.11, 3.33], [4.32, 4.74, 8.1], [5.29, 0.04, 10.68], [6.76, 7.57, 10.95], [0.55, 3.31, 3.34], [2.38, 4.04, 1.55], [9.09, 6.44, 5.6], [8.54, 10.54, 10.49], [2.45, 8.8, 5.13], [4.09, 8.83, 0.02], [7.23, 0.58, 1.27], [6.49, 8.11, 5.98], [9.98, 0.73, 1.11], [0.69, 10.02, 1.41], [1.33, 1.51, 1.57], [9.41, 5.53, 0.34], [1.86, 4.97, 7.08], [3.68, 6.25, 0.87], [1.58, 0.54, 8.03], [0.56, 2.97, 8.09], [5.65, 2.64, 6.44], [6.36, 3.95, 4.28], [4.65, 1.04, 1.86], [9.63, 0.89, 5.72], [8.53, 3.04, 0.23], [3.94, 7.14, 6.88], [7.24, 8.34, 3.4], [10.52, 8.35, 10.72], [5.82, 9.2, 9.06], [3.54, 10.16, 8.93], [4.2, 2.28, 4.21], [11.08, 0.45, 3.49], [4.67, 4.57, 2.52], [0.26, 7.61, 5.77]], "Si": [[4.66, 9.86, 10.06], [3.27, 5.28, 2.14], [3.72, 9.8, 4.8], [0.71, 9.11, 0.07], [5.11, 3.3, 5.08], [8.62, 10.98, 0.92], [6.75, 7.83, 9.42], [1.47, 1.93, 7.26], [1.95, 10.26, 8.63], [4.59, 0.87, 3.47], [3.28, 7.42, 11.03], [8.75, 10.8, 6.34], [6.1, 7.92, 4.43], [1.13, 8.94, 6.05], [1.11, 3.11, 1.8], [10.4, 4.19, 3.74], [3.25, 4.15, 6.98], [0.58, 4.62, 8.11], [5.78, 1.05, 0.74], [9.2, 4.88, 6.28], [10.35, 7.01, 4.69], [6.05, 5.11, 3.16], [0.21, 0.37, 1.9], [4.33, 6.38, 8.24], [11.09, 0.58, 5.09], [8.63, 9.15, 3.54], [9.57, 4.05, 0.96], [7.21, 3.11, 10.44]]}}, "density": {"method": "The volume that VASP's r²SCAN+rVV10 gave after the learned potential's quench.", "known_error": "It was 4% from the measured density (root mean square) in 45 oxide glasses and dense films.", "g_per_cm3": 2.45}, "thermal_conductivity": {"method": "Calculated by the harmonic theory of Allen and Feldman, in r²SCAN+rVV10 without spin, by our plane-wave PAW DFT code. That relaxed the cell's atoms again at its volume, to 0.003 eV/Å, and found its force constants by perturbation theory, at 500 eV and Γ. They were interpolated to 4×4×4 wavevectors, with the long-ranged forces of the Born charges. A mode's diffusivity sums its couplings to the others by the heat flux, and we gave that sum's delta function a Gaussian's standard deviation of 1.4 meV, which is four spacings of the lower half of the modes. The modes have Bose–Einstein statistics, and the structure is frozen at every temperature. Anharmonicity, the long free paths of sound waves, any electrons' heat and a film's interfaces are left out.", "known_error": "It usually reads low, and it failed its check on films. For about 55 bulk oxide glasses at room temperature, it gave a median 0.8 of the measured value, and 0.65 to 1.1 for eight in ten. About a quarter of those were measured as diffusivities, which we multiplied by our own heat capacities. For 19 oxide and nitride films the median was 0.8 too, but that range was 0.5 to 1.6, and it predicted the changes between one laboratory's films no better than assuming none. In–Zn and In–Ga–Zn oxides read 0.45 to 0.75, and no oxide of Hf or Zr could be checked. Other temperatures are nearly unchecked, and the cold values can be much lower still, as Si₃N₄'s was at 100 K.", "at_300_k_w_per_m_k": 0.956, "along_x_y_and_z_at_300_k_w_per_m_k": [0.847, 1.0, 1.02], "by_temperature_w_per_m_k": {"100 K": 0.479, "150 K": 0.667, "200 K": 0.796, "250 K": 0.888, "300 K": 0.956, "400 K": 1.05, "500 K": 1.11, "600 K": 1.15}}, "dielectric_response": {"method": "Perturbation theory in r²SCAN+rVV10 by our DFT code, on a shifted 2×2×2 mesh, with the ions' part from the harmonic modes at Γ. One soft mode can dominate that part in a cell.", "known_error": "These weren't themselves checked against measurements. In 356 oxide cells both constants were a median 2% above those of a method in VASP, whose static constant erred by about 25% against measured oxides. That one was 1.6 to 1.8 times too high for five of nine films with much La or Zr, and only 0.4 to 0.6 of the four highest measured constants, those of Nb₂O₅, SrTa₂O₆, LaLuO₃ and a bismuth borate.", "electronic_dielectric_constant": 2.31, "static_dielectric_constant": 5.09, "mean_born_charges_e": {"Mg": 1.97, "O": -1.63, "Si": 3.15}}, "run_times": ["r²SCAN+rVV10 relaxation, perturbation theory with a field and Allen–Feldman sums in our DFT code (102 atoms): 411 s on 16 vCPUs (AMD EPYC)."]}